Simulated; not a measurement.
{"formula": "CaSn2S3", "space_group": "I4/mmm", "property": "Seebeck coefficient against doping and temperature", "of": {"carriers": "electrons"}, "method": {"name": "Boltzmann equation at a constant relaxation time, on r²SCAN's bands with spin–orbit coupling", "program": "The DFT code and BoltzTraP2 26.3.1", "known_error": "In our tests on 18 doped crystals with gaps under 1 eV in r²SCAN, it missed 76 measured coefficients by 24 μV/K in the median, and nine in ten by under 100. Our checks add no k-points between the lines that a note describes, so a value can occasionally be off by several times what they show, above all where many bands cross near an edge, as in a supercell."}, "notes": ["The undoped values hang on the gap, and the coefficient above all on the assumption that electrons and holes have the same relaxation time. At 300 K they hold only for a perfect crystal, since a real one's defects can outnumber so few carriers.", "Each mass is that of one parabolic band with as many electrons and the same conductivity or Seebeck coefficient. Those are of the electrons alone, and count the undoped crystal's own among them.", "While one sign of carrier conducts, the coefficient depends on how the relaxation time changes with energy, and not on its length. The second set of values has scattering in proportion to the density of states, which in doped crystals missed measurements by more, nearly always falling short, and sometimes had the wrong sign.", "Doping only moves the Fermi level in the static crystal's bands, which is crude at 10²¹ per cm³. Phonon drag and polarons are left out, and whether the crystal can be so doped or so heated isn't calculated."], "caution": "Some of these results are doubtful; see the notes after them.", "structure": {"cell": {"a": 4.086, "c": 17.423}, "sites": [["Ca", "2a", 0, 0, 0], ["Sn", "4e", 0, 0, 0.3358], ["S", "2b", 0, 0, 0.5], ["S", "4e", 0, 0, 0.1625]], "relaxed_in": "r²SCAN", "starting_structure": "a calculated one from the Alexandria database"}, "values": {"net_doping_per_cm3": [1e+18, 1e+19, 1e+20, 1e+21], "seebeck_coefficient_microvolt_per_K": {"300 K": [-460, -266, -90, -30], "600 K": [-18, -299, -151, -56], "900 K": [52, -85, -190, -82]}, "seebeck_coefficient_with_scattering_by_density_of_states_microvolt_per_K": {"300 K": [-428, -240, -73, 4], "600 K": [147, -224, -122, -1], "900 K": [123, 30, -141, -13]}, "seebeck_coefficient_by_axis_microvolt_per_K": {"a": {"300 K": [-460, -265, -89, -30], "600 K": [-18, -298, -150, -56], "900 K": [54, -84, -190, -82]}, "c": {"300 K": [-474, -281, -106, -30], "600 K": [-21, -316, -170, -59], "900 K": [-15, -144, -212, -94]}}, "conductivity_over_relaxation_time_1e18_per_ohm_m_s": {"300 K": [0.14, 1.4, 12, 68], "600 K": [0.5, 1.2, 10, 68], "900 K": [2.3, 2.3, 9.6, 67]}, "conductivity_over_relaxation_time_by_axis_1e18_per_ohm_m_s": {"a": {"300 K": [0.21, 2.0, 17, 98], "600 K": [0.73, 1.8, 15, 98], "900 K": [3.3, 3.4, 14, 96]}, "c": {"300 K": [0.0099, 0.098, 0.94, 8.0], "600 K": [0.043, 0.1, 0.92, 7.8], "900 K": [0.18, 0.2, 0.91, 7.7]}}, "undoped_seebeck_coefficient_microvolt_per_K": {"300 K": 172, "600 K": 93, "900 K": 67}, "undoped_seebeck_coefficient_with_scattering_by_density_of_states_microvolt_per_K": {"300 K": 448, "600 K": 208, "900 K": 131}, "undoped_seebeck_coefficient_by_axis_microvolt_per_K": {"a": {"300 K": 167, "600 K": 93, "900 K": 69}, "c": {"300 K": 310, "600 K": 84, "900 K": 1}}, "undoped_conductivity_over_relaxation_time_1e18_per_ohm_m_s": {"300 K": 0.0099, "600 K": 0.52, "900 K": 2.3}, "undoped_conductivity_over_relaxation_time_by_axis_1e18_per_ohm_m_s": {"a": {"300 K": 0.014, "600 K": 0.75, "900 K": 3.4}, "c": {"300 K": 0.00099, "600 K": 0.045, "900 K": 0.18}}, "undoped_carriers_of_each_sign_per_cm3": {"300 K": 2.4e+16, "600 K": 1.6e+18, "900 K": 8.7e+18}, "fermi_level_above_the_conduction_band_bottom_eV": {"300 K": [-0.08, -0.02, 0.07, 0.41], "600 K": [-0.17, -0.09, 0.05, 0.39], "900 K": [-0.19, -0.15, 0.02, 0.37]}, "conductivity_mass_in_electron_masses": {"300 K": [0.2, 0.2, 0.24, 0.41], "600 K": [0.24, 0.24, 0.27, 0.42], "900 K": [0.28, 0.28, 0.3, 0.42]}, "seebeck_mass_in_electron_masses": {"300 K": [0.78, 0.77, 0.68, 1.0], "600 K": [0.7, 0.7, 0.66, 0.95], "900 K": [0.69, 0.69, 0.68, 0.95]}, "highest_power_factor_over_relaxation_time_1e10_W_per_m_K2_s": {"300 K": 12, "600 K": 24, "900 K": 45}, "doping_at_that_power_factor_per_cm3": {"300 K": 3e+19, "600 K": 8e+19, "900 K": 1e+21}, "seebeck_coefficient_at_that_power_factor_microvolt_per_K": {"300 K": -169, "600 K": -165, "900 K": -82}, "with_a_coefficient_of_at_least_100_microvolt_per_K": {"highest_power_factor_over_relaxation_time_1e10_W_per_m_K2_s": {"900 K": 39}, "doping_at_that_power_factor_per_cm3": {"900 K": 5e+20}, "seebeck_coefficient_at_that_power_factor_microvolt_per_K": {"900 K": -100}}, "gap_of_these_bands_eV": 0.32}, "ground_state": {"method": "r²SCAN", "program": "dft", "energy_above_hull_meV_per_atom": 75, "magnetic_order": "none"}, "notes_on_the_results": {"notes": ["The undoped crystal's own electrons and holes change the coefficient by 10 μV/K or more up to 10¹⁹ per cm³ at 600 K and up to 10¹⁹ at 900 K, and the second set's often at heavier doping and lower temperature too. Those values, of which some even have their sign reversed, hang on the gap, and on giving electrons and holes the same relaxation time. r²SCAN usually makes a gap too narrow. HSE06 gives these bands a gap of 0.47 eV.", "The bands have a gap of 0.32 eV, against a gap of 0.38 eV without spin–orbit coupling.", "Within 0.3 eV of their bottom, the conduction bands have minima at a point near k = (0.51, 0, 0.18) (4 valleys). Here k is in the reciprocal axes of the conventional cell. Valleys with a barrier of under 15 meV between them count as one. Where two bands cross, the interpolation can make the crossing look like a valley.", "The sums count the calculated bands' states within 1.2 eV of the band edges, with BoltzTraP2's limit on the Fermi function's argument (fd._FD_XMAX) set to 60. For the second set, our script finds the mean squared velocity at each energy in bins of 0.005 meV, on up to eight randomly shifted k-meshes.", "BoltzTraP2 interpolated the bands from 397 k-points that symmetry leaves distinct, and misses further points near the edges by about 2 meV. The crystal's lattice planes lie up to 8.7 Å apart, so each k-point near a band edge was put on a line of 12 across the zone, at right angles to those planes. As a check, the sums were repeated with lines of half as many, and with a Fourier series that is smoother from one line to the next, each time with other random shifts. That changes the given tables of Seebeck coefficients and conductivities by 1% or less, with a coefficient's size taken as at least 86 μV/K and at most 500.", "The values without an axis are for grains of all orientations side by side. It can conduct under 5% as well along c as it does at best, so the coefficient there is of little use, and a few carriers of the other sign can set it.", "The highest power factor is sought among the dopings of 10¹⁷ to 10²¹ per cm³ that give the coefficient the carriers' own sign, and leave the Fermi level within 0.5 eV of the gap. At 900 K it is still rising at one of those limits. At 900 K its coefficient is under 100 μV/K in size, so the carriers' own conduction of heat would leave a poor thermoelectric.", "The remaining notes are on the crystal's structure and ground state.", "In r²SCAN, a gap as narrow as this crystal's is often half the real one, or less."]}, "run_times": {"this_property": ["r²SCAN+SOC single point with band energies, 4 runs (6 atoms, 147 k-points): from 8 s (bands at 30 k-points) to 15 s (bands at 84 k-points) on 16 vCPUs (Intel Xeon), summing to 46 s.", "r²SCAN+SOC single point with band energies (6 atoms, 147 k-points, bands at 126 k-points): 44 s on 4 vCPUs (Intel Xeon).", "BoltzTraP2, band interpolation and Boltzmann transport, 3 runs (6 atoms, 6 bands): from 9 s (397 irreducible k-points) to 17 s (350 irreducible k-points) on 4 vCPUs (AMD EPYC), summing to 43 s.", "BoltzTraP2, band interpolation and search for valleys (6 atoms, 6 bands, 277 irreducible k-points): 11 s on 4 vCPUs (AMD EPYC).", "Together these used 19 vCPU-minutes."]}}